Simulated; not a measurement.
{"material": "amorphous SiO₂/largely crystalline HfO₂ with an oxide layer of 75% Zr and 25% Lu", "family": "dipole layers between amorphous silica and largely crystalline hafnia", "design": {"dopant": "Zr", "codopant": "Lu", "share": 25}, "added_cations_1e14_per_cm2": {"Lu": 1.81, "Zr": 5.44}, "method": "Learned potentials made this structure. NEP89 quenched the two films, and PET-MAD relaxed them, and then, with every mass set to 25 u, melted the middle of the stack at 5000 K, held it at 3200 K for 4.5 ps, cooled it to 1400 K in 9 ps and then to 100 K, and relaxed it. r²SCAN at 500 eV (PAW, Γ point, dipole correction) then relaxed it for up to 12 steps, towards 0.12 eV/Å. Atoms tagged 0 stayed where the potentials put them, and those tagged 2 moved as one body. The undoped stacks' and crystalline oxides' values were calculated beforehand in the DFT code, with the same PAW files. A threshold shift is the vacuum step of a blank, which is the same stack with a layer of HfO₂, less this stack's.", "check_against_measurements": "This method missed its check: for six elements, differences between mean shifts were 0.32 V off, where 0.25 was allowed and predicting no change gives 0.44. That supports a large change's direction, and not its size. The other quantities are unchecked. No measured shift was compared for Lu. No measured shift was compared for Zr.", "limits": "There is no silicon channel, gate metal or fixed charge, and the layer was put at the interface by hand. The potentials have no explicit long-range electrostatics. PET-MAD's energies favour large dipoles more than r²SCAN's do, so it probably exaggerates differences between layers. The slab's free faces can set its gap. The melt's height is fixed by an assumed volume for each oxide, which the added thickness mostly repeats.", "note": "This is one small glass. Its step scatters from glass to glass by 0.6 to 1.2 V, depending on the layer, so only the mean of many is a prediction. A state's shares are as the DFT code divides it among the atoms, and another division would give other shares.", "zero_of_the_shifts": "The blank only adds HfO₂ to HfO₂, which should shift nothing, yet its vacuum step lies 0.26 ± 0.05 V from that of the stack with no layer, for an unknown cause. So the zero of these shifts is unsure by about that much, and those from the blank were mostly more negative than the measured ones. This layer's mean shift is negative from the blank and positive from the stack with no layer, so the calculation doesn't show which way it moves a threshold.", "threshold_shift_of_all_cells_V": {"mean": -0.093, "standard_error": 0.061, "cells": 127, "mean_from_the_stack_with_no_layer": 0.165}, "r2SCAN": {"vacuum_step_hafnia_less_silica_eV": -1.555, "slab_gap_eV": 4.349, "highest_filled_state_shares": {"O": 0.94, "Si": 0.0, "Hf": 0.04, "Lu": 0.01, "Zr": 0.01}, "lowest_empty_state_shares": {"O": 0.43, "Si": 0.0, "Hf": 0.34, "Lu": 0.01, "Zr": 0.22}, "threshold_shift_V": 0.589, "largest_force_left_eV_per_angstrom": 0.074, "dopants": {"Lu": {"effective_coordination_number": 5.59, "oxygen_bond_angstrom": 2.25, "share_of_its_oxygens_on_Si": 0.17, "share_of_its_oxygens_on_Hf": 0.75}, "Zr": {"effective_coordination_number": 4.69, "oxygen_bond_angstrom": 2.048, "share_of_its_oxygens_on_Si": 0.5, "share_of_its_oxygens_on_Hf": 0.54}}, "Si_O_Si_bridges": 40, "oxygens_on_one_Si": 16, "O_O_bonds": 0}, "HSE06_on_that_structure": {"vacuum_step_hafnia_less_silica_eV": -1.668, "slab_gap_eV": 5.407}, "structure_from_the_learned_potentials": {"cell_angstrom": [10.5, 10.5, 29.0], "elements": "O Si Si Si O O O Si O O O O O O O Si O O Si Si O O Si O O Si O O Si O Si O Si O Si O O O Si O O O O O Si Si O O O Si O O O O Si O O Si O O O O O Si O Si O Si Si Si O O O O Hf O O O Hf Hf O Hf O Hf Hf O O Hf O O O O Hf O O O O Hf Hf O O O Hf O O Hf O O O O Hf O Hf Hf O O Hf Hf Hf O O O O O O O O O Hf O O Hf Hf Hf Hf O O O O Hf O O O O Lu O O Zr O O Zr O O O O O O Zr O Lu Zr Zr O O Zr O O", "tags": "00010101100101010011101101110001011110000001000010010101011110101100010112121211111222221212111212222222112122211212121121221211112122121122211111111111111111111111111", "positions_angstrom": [[7.743, 0.365, 5.496], [9.655, 6.299, 8.115], [7.18, 1.645, 6.371], [8.598, 6.757, 11.043], [1.966, 5.513, 5.698], [2.743, 3.955, 9.626], [10.245, 7.582, 7.33], [2.18, 9.236, 10.243], [2.056, 0.295, 10.766], [6.762, 8.245, 5.302], [7.498, 1.3, 7.949], [9.978, 0.244, 10.548], [8.402, 5.485, 7.464], [5.946, 8.732, 11.42], [0.429, 5.288, 8.037], [1.245, 9.39, 13.89], [3.124, 0.401, 6.723], [3.268, 7.054, 7.461], [6.3, 5.548, 16.762], [2.031, 3.629, 11.038], [7.041, 6.524, 10.734], [9.973, 4.476, 5.745], [5.604, 7.243, 10.87], [5.614, 2.094, 14.119], [5.882, 6.712, 7.289], [7.197, 1.966, 13.636], [8.841, 8.317, 11.503], [7.127, 10.427, 10.091], [1.796, 0.036, 7.593], [5.55, 1.588, 6.172], [4.544, 6.226, 8.047], [0.784, 8.51, 10.743], [3.195, 3.532, 8.139], [9.388, 6.591, 9.656], [8.244, 4.822, 13.334], [10.327, 6.924, 17.896], [7.697, 3.345, 12.867], [1.057, 1.199, 8.487], [6.973, 10.341, 8.498], [4.412, 6.795, 5.162], [4.245, 4.676, 7.665], [9.366, 8.758, 5.31], [4.045, 2.17, 8.248], [4.752, 6.524, 12.065], [7.913, 9.271, 5.891], [8.308, 4.665, 6.067], [7.144, 5.593, 5.264], [2.264, 9.379, 8.638], [9.048, 5.634, 12.139], [2.872, 6.86, 5.883], [5.365, 10.351, 8.14], [4.796, 6.701, 9.563], [7.734, 9.245, 7.54], [3.256, 8.287, 10.92], [6.051, 6.814, 5.677], [0.749, 2.641, 10.722], [7.751, 3.126, 6.041], [10.073, 9.366, 11.45], [10.424, 9.781, 12.986], [1.732, 7.943, 13.367], [7.02, 5.804, 13.706], [1.903, 3.441, 7.127], [1.681, 5.072, 11.71], [0.908, 4.65, 6.604], [9.214, 4.696, 14.667], [6.308, 10.334, 11.516], [0.64, 10.018, 6.622], [0.274, 8.526, 6.13], [4.538, 0.976, 7.29], [0.788, 1.145, 10.114], [1.712, 7.989, 5.492], [7.283, 0.598, 12.659], [6.173, 4.246, 20.26], [2.16, 5.697, 22.016], [4.615, 1.924, 19.593], [10.133, 2.202, 21.81], [5.627, 5.547, 18.242], [2.161, 9.198, 22.019], [2.026, 3.596, 18.26], [7.414, 5.752, 19.468], [1.79, 5.576, 18.614], [4.386, 5.622, 19.811], [5.158, 8.533, 14.169], [3.627, 9.196, 23.417], [6.291, 0.453, 22.315], [7.406, 2.204, 22.017], [4.878, 5.702, 21.832], [6.291, 7.451, 22.315], [0.798, 9.281, 15.438], [4.922, 0.45, 23.789], [1.132, 9.268, 18.189], [7.737, 3.953, 23.833], [7.072, 0.393, 18.144], [6.0, 7.175, 20.219], [5.774, 9.349, 17.998], [7.404, 9.203, 22.02], [8.82, 7.16, 19.879], [3.626, 2.196, 23.417], [8.883, 2.201, 23.397], [10.176, 7.452, 23.764], [7.735, 0.454, 23.832], [10.132, 5.701, 21.81], [3.625, 5.696, 23.414], [4.878, 9.202, 21.834], [3.302, 8.741, 16.747], [10.124, 9.018, 19.579], [2.478, 7.446, 23.833], [8.832, 9.659, 18.083], [2.479, 3.946, 23.832], [4.922, 7.448, 23.79], [1.047, 0.447, 22.298], [3.526, 0.38, 19.712], [1.958, 7.464, 17.687], [1.046, 3.946, 22.295], [10.456, 0.448, 20.106], [2.478, 0.446, 23.838], [4.621, 2.596, 16.136], [8.883, 5.7, 23.397], [9.831, 2.36, 19.689], [8.947, 4.394, 19.513], [10.177, 3.948, 23.766], [7.88, 5.655, 17.253], [10.174, 0.451, 23.765], [4.922, 3.95, 23.791], [0.832, 3.825, 20.157], [4.879, 2.203, 21.834], [3.574, 3.738, 19.653], [3.398, 5.83, 14.007], [10.491, 5.797, 19.687], [3.369, 4.413, 16.769], [2.161, 2.195, 22.019], [5.299, 6.606, 14.092], [1.046, 7.448, 22.295], [8.882, 9.201, 23.397], [5.165, 9.262, 16.018], [7.405, 5.702, 22.018], [4.261, 0.528, 15.748], [0.516, 2.283, 18.143], [7.736, 7.451, 23.832], [6.291, 3.952, 22.316], [10.132, 9.201, 21.81], [3.157, 2.015, 17.6], [6.27, 0.563, 20.074], [2.362, 0.059, 13.777], [2.114, 0.151, 16.723], [8.194, 1.945, 14.937], [5.719, 1.904, 17.821], [3.749, 1.408, 13.18], [8.494, 1.98, 18.083], [3.493, 7.318, 19.154], [9.79, 6.189, 16.081], [3.003, 2.804, 12.024], [4.906, 0.59, 11.764], [0.568, 4.038, 16.366], [1.369, 6.473, 15.895], [10.422, 0.929, 16.054], [5.738, 6.913, 16.079], [2.662, 6.76, 12.164], [7.205, 10.19, 16.101], [4.596, 9.054, 19.688], [9.518, 2.592, 16.352], [9.192, 9.678, 16.064], [3.082, 2.816, 14.745], [5.912, 4.237, 15.926], [2.255, 4.666, 15.219], [0.934, 7.543, 20.234], [9.012, 7.822, 15.415]]}, "structure_after_r2SCAN": {"cell_angstrom": [10.5, 10.5, 29.0], "elements": "O Si Si Si O O O Si O O O O O O O Si O O Si Si O O Si O O Si O O Si O Si O Si O Si O O O Si O O O O O Si Si O O O Si O O O O Si O O Si O O O O O Si O Si O Si Si Si O O O O Hf O O O Hf Hf O Hf O Hf Hf O O Hf O O O O Hf O O O O Hf Hf O O O Hf O O Hf O O O O Hf O Hf Hf O O Hf Hf Hf O O O O O O O O O Hf O O Hf Hf Hf Hf O O O O Hf O O O O Lu O O Zr O O Zr O O O O O O Zr O Lu Zr Zr O O Zr O O", "tags": "00010101100101010011101101110001011110000001000010010101011110101100010112121211111222221212111212222222112122211212121121221211112122121122211111111111111111111111111", "positions_angstrom": [[7.743, 0.365, 5.496], [9.655, 6.299, 8.115], [7.18, 1.645, 6.371], [8.547, 6.644, 11.01], [1.966, 5.513, 5.698], [2.713, 3.913, 9.628], [10.245, 7.582, 7.33], [2.109, 9.151, 10.229], [1.953, 0.202, 10.808], [6.762, 8.245, 5.302], [7.498, 1.3, 7.949], [9.885, 0.177, 10.479], [8.402, 5.485, 7.464], [5.905, 8.591, 11.407], [0.429, 5.288, 8.037], [1.072, 9.155, 13.819], [3.124, 0.401, 6.723], [3.268, 7.054, 7.461], [6.201, 5.311, 16.639], [1.975, 3.52, 11.01], [7.001, 6.386, 10.681], [9.973, 4.476, 5.745], [5.578, 7.105, 10.879], [5.423, 1.978, 13.962], [5.882, 6.712, 7.289], [7.027, 1.837, 13.559], [8.761, 8.204, 11.482], [7.078, 10.342, 10.092], [1.796, 0.036, 7.593], [5.55, 1.588, 6.172], [4.544, 6.226, 8.047], [0.669, 8.453, 10.599], [3.195, 3.532, 8.139], [9.368, 6.563, 9.642], [8.185, 4.618, 13.187], [10.18, 6.733, 17.749], [7.604, 3.149, 12.732], [1.057, 1.199, 8.487], [6.973, 10.341, 8.498], [4.412, 6.795, 5.162], [4.245, 4.676, 7.665], [9.366, 8.758, 5.31], [4.045, 2.17, 8.248], [4.722, 6.324, 12.028], [7.913, 9.271, 5.891], [8.308, 4.665, 6.067], [7.144, 5.593, 5.264], [2.264, 9.379, 8.638], [9.004, 5.458, 12.027], [2.872, 6.86, 5.883], [5.365, 10.351, 8.14], [4.741, 6.666, 9.565], [7.734, 9.245, 7.54], [3.147, 8.186, 10.938], [6.051, 6.814, 5.677], [0.676, 2.563, 10.71], [7.751, 3.126, 6.041], [9.975, 9.272, 11.351], [10.336, 9.674, 12.887], [1.56, 7.736, 13.241], [6.969, 5.592, 13.576], [1.903, 3.441, 7.127], [1.598, 4.933, 11.714], [0.908, 4.65, 6.604], [9.174, 4.457, 14.488], [6.219, 10.191, 11.487], [0.64, 10.018, 6.622], [0.274, 8.526, 6.13], [4.538, 0.976, 7.29], [0.716, 1.071, 10.098], [1.712, 7.989, 5.492], [7.152, 0.444, 12.647], [5.999, 3.887, 20.117], [1.99, 5.364, 21.867], [4.487, 1.654, 19.466], [9.964, 1.869, 21.66], [5.512, 5.208, 18.097], [1.991, 8.865, 21.87], [1.866, 3.285, 18.083], [7.277, 5.391, 19.354], [1.578, 5.267, 18.4], [4.244, 5.316, 19.653], [4.964, 8.162, 14.06], [3.457, 8.864, 23.267], [6.121, 0.121, 22.166], [7.237, 1.872, 21.868], [4.709, 5.37, 21.683], [6.121, 7.119, 22.166], [0.607, 8.922, 15.346], [4.752, 0.118, 23.64], [0.988, 8.996, 18.013], [7.567, 3.621, 23.684], [6.908, 0.125, 18.01], [5.829, 6.837, 20.071], [5.594, 9.099, 17.856], [7.234, 8.87, 21.871], [8.664, 6.8, 19.721], [3.457, 1.863, 23.268], [8.714, 1.869, 23.248], [10.006, 7.119, 23.615], [7.566, 0.122, 23.683], [9.962, 5.368, 21.66], [3.456, 5.364, 23.265], [4.709, 8.869, 21.684], [3.176, 8.48, 16.573], [10.016, 8.71, 19.42], [2.309, 7.113, 23.684], [8.634, 9.359, 18.047], [2.309, 3.614, 23.683], [4.752, 7.115, 23.641], [0.877, 0.114, 22.148], [3.402, 0.112, 19.586], [1.805, 7.189, 17.498], [0.877, 3.614, 22.146], [10.386, 0.126, 19.985], [2.308, 0.114, 23.688], [4.494, 2.366, 15.998], [8.714, 5.368, 23.248], [9.715, 2.026, 19.545], [8.806, 4.054, 19.384], [10.007, 3.616, 23.616], [7.782, 5.288, 17.112], [10.004, 0.119, 23.616], [4.752, 3.618, 23.642], [0.694, 3.5, 20.001], [4.71, 1.871, 21.685], [3.42, 3.448, 19.477], [3.284, 5.566, 13.931], [10.339, 5.487, 19.523], [3.207, 4.134, 16.611], [1.992, 1.863, 21.87], [5.211, 6.232, 14.07], [0.876, 7.115, 22.146], [8.713, 8.868, 23.248], [5.07, 8.984, 15.853], [7.236, 5.369, 21.869], [4.229, 0.282, 15.553], [0.37, 1.948, 17.98], [7.567, 7.118, 23.682], [6.121, 3.62, 22.166], [9.962, 8.869, 21.66], [3.012, 1.72, 17.406], [6.136, 0.276, 19.929], [2.2, -0.177, 13.901], [2.039, -0.127, 16.44], [7.898, 1.853, 14.933], [5.584, 1.679, 17.675], [3.589, 1.183, 13.093], [8.352, 1.666, 17.99], [3.341, 6.986, 18.956], [9.638, 5.892, 15.949], [2.943, 2.662, 11.973], [4.782, 0.389, 11.702], [0.434, 3.704, 16.228], [1.208, 6.162, 15.744], [10.166, 0.598, 15.858], [5.738, 6.735, 16.02], [2.634, 6.588, 12.135], [7.111, 9.884, 15.978], [4.413, 8.746, 19.525], [9.364, 2.284, 16.25], [9.07, 9.301, 16.038], [2.9, 2.505, 14.653], [5.682, 4.141, 15.662], [2.08, 4.369, 15.058], [0.791, 7.212, 20.088], [8.834, 7.49, 15.267]]}, "run_times": ["melt and quench of 2 cells with the learned potential PET-MAD, 64 runs (167 atoms): 2,313 to 8,141 s each on 4 vCPUs (AMD EPYC, Intel Xeon).", "r²SCAN relaxation, 128 runs (167 atoms): 123 to 738 s each on 16 vCPUs (AMD EPYC, Intel Xeon).", "HSE06 single point, 4 runs (167 atoms): 659 to 696 s each on 16 vCPUs (AMD EPYC)."]}